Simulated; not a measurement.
{"series": "Capture at the (+3/+2) level of interstitial Rh, in several hosts", "what_changes": "the host", "about": "These values are gathered from the members' own records, and the series may have further members that aren't given here. A pair of members is compared in the methods that have both. The methods disagree on it if two put it in opposite orders, each by more than any stated margin, and it's otherwise too close to tell if one is within that margin. Signs are counted likewise. A percentage is null where the mean size is within the margin. Agreement between methods doesn't show that they're right.", "quantities": [{"quantity": "the level above the valence band, in eV", "methods_and_checks": ["DFT, in supercells of 120 to 224 sites, with the screened hybrid HSE06, r²SCAN with 1/ε∞ of exact exchange (DD-r²SCAN), the middle-range hybrid HISS and plain r²SCAN. Each has its own band edges and its own curves, along the line between the two charges' minima. A small v is a vacancy. HSE06's levels passed their lab check, missing 55 measured ones, mostly in Si, Ge and GaN, by 0.13 eV on average (10% of the gap), while HISS's and r²SCAN's failed it. HSE06's differences within a host missed by 0.14 eV, nearly their own mean size, its only three in oxides were about 0.4 eV too shallow, and no gate oxide or silicon nitride was checked."], "members": [{"member": "Rh_i in 4H-SiC", "HSE06": 0.62, "DD-r²SCAN": 0.71, "HISS": 0.77, "r²SCAN": 0.32}, {"member": "Rh_i in wurtzite GaN", "HSE06": 0.97, "DD-r²SCAN": 1.1, "HISS": 1.17, "r²SCAN": 0.53}, {"member": "Rh_i in monoclinic HfO₂", "note": "Its own record has further notes.", "DD-r²SCAN": 1.63, "HISS": 1.74, "r²SCAN": 0.68}]}, {"quantity": "the mean of the two charges' relaxation energies, in eV", "methods_and_checks": ["DFT, in supercells of 120 to 224 sites, with the screened hybrid HSE06, r²SCAN with 1/ε∞ of exact exchange (DD-r²SCAN), the middle-range hybrid HISS and plain r²SCAN. Each has its own band edges and its own curves, along the line between the two charges' minima. A small v is a vacancy. These missed their lab check: 20 in HSE06, mostly in GaN, were too large by 0.17 eV on average (53% of their mean), as an offset and not a factor, though changes within a host were good to 28%."], "members": [{"member": "Rh_i in 4H-SiC", "HSE06": 0.42, "DD-r²SCAN": 0.43, "HISS": 0.48, "r²SCAN": 0.37}, {"member": "Rh_i in wurtzite GaN", "HSE06": 0.83, "DD-r²SCAN": 0.83, "HISS": 0.9, "r²SCAN": 0.73}, {"member": "Rh_i in monoclinic HfO₂", "note": "Its own record has further notes.", "HSE06": 1.94, "DD-r²SCAN": 2.0, "HISS": 2.14, "r²SCAN": 1.66}], "agreement": {"margin": 0.03, "all methods": {"on_each_member's_sign": {"agree": 3, "disagree": 0}, "on_each_pair's_order": {"agree": 3, "disagree": 0}}, "DD-r²SCAN against HSE06": {"on_each_member's_sign": {"agree": 3, "disagree": 0}, "on_each_pair's_order": {"agree": 3, "disagree": 0}, "mean_difference": 0.0233, "mean_absolute_difference_as_percent_of_the_mean_size": 2.2, "mean_absolute_difference_in_changes_between_members_as_percent_of_their_mean_size": 3.9}, "HISS against HSE06": {"on_each_member's_sign": {"agree": 3, "disagree": 0}, "on_each_pair's_order": {"agree": 3, "disagree": 0}, "mean_difference": 0.11, "mean_absolute_difference_as_percent_of_the_mean_size": 10.3, "mean_absolute_difference_in_changes_between_members_as_percent_of_their_mean_size": 9.2}, "r²SCAN against HSE06": {"on_each_member's_sign": {"agree": 3, "disagree": 0}, "on_each_pair's_order": {"agree": 3, "disagree": 0}, "mean_difference": -0.143, "mean_absolute_difference_as_percent_of_the_mean_size": 13.5, "mean_absolute_difference_in_changes_between_members_as_percent_of_their_mean_size": 15.1}}}, {"quantity": "the classical barrier to capturing an electron, in eV, where the level is in the gap and the curves give one under 2.5", "methods_and_checks": ["DFT, in supercells of 120 to 224 sites, with the screened hybrid HSE06, r²SCAN with 1/ε∞ of exact exchange (DD-r²SCAN), the middle-range hybrid HISS and plain r²SCAN. Each has its own band edges and its own curves, along the line between the two charges' minima. A small v is a vacancy. These missed their lab check: half of 16 in HSE06 were 0.12 to 2.3 eV where the measured activation energy is under 0.09, so a high one doesn't show that the real capture is slow."], "members": [{"member": "Rh_i in 4H-SiC", "note": "HSE06's is over 2.5."}, {"member": "Rh_i in wurtzite GaN", "note": "HSE06's, DD-r²SCAN's, HISS's and r²SCAN's rest on an extended curve."}, {"member": "Rh_i in monoclinic HfO₂", "note": "Its own record has further notes. HSE06's, DD-r²SCAN's, HISS's and r²SCAN's rest on an extended curve."}]}, {"quantity": "the classical barrier to capturing a hole, in eV, where the level is in the gap and the curves give one under 2.5", "methods_and_checks": ["DFT, in supercells of 120 to 224 sites, with the screened hybrid HSE06, r²SCAN with 1/ε∞ of exact exchange (DD-r²SCAN), the middle-range hybrid HISS and plain r²SCAN. Each has its own band edges and its own curves, along the line between the two charges' minima. A small v is a vacancy. These missed their lab check: half of 16 in HSE06 were 0.12 to 2.3 eV where the measured activation energy is under 0.09, so a high one doesn't show that the real capture is slow."], "members": [{"member": "Rh_i in 4H-SiC", "HSE06": 0.02, "DD-r²SCAN": 0.04, "HISS": 0.04, "r²SCAN": 0.0}, {"member": "Rh_i in wurtzite GaN", "HSE06": 0.01, "DD-r²SCAN": 0.03, "HISS": 0.03, "r²SCAN": 0.01}, {"member": "Rh_i in monoclinic HfO₂", "note": "Its own record has further notes.", "HSE06": 0.03, "DD-r²SCAN": 0.0, "HISS": 0.0}]}]}